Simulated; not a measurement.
{"formula": "ScCrBr6", "space_group": "P-31c", "property": "magnetocrystalline anisotropy and orbital moments", "method": {"name": "r²SCAN with spin–orbit coupling, in the projected form, by second variation", "program": "dft", "known_error": "On insulators with first-row d³ or high-spin d⁵ ions in our tests, it missed the measured anisotropy by up to 0.35 meV per magnetic atom. On eight of those in the DFT code, second variation missed by up to 0.13 meV, which was half of that crystal's measured value, and gave the wrong sign for one with a tiny anisotropy. r²SCAN has no unique form for spins that can tilt. On 60 random magnets with small cells, in the DFT code but with older PAW data and coarser k-meshes, the spin–orbit part in its multicollinear form, which we trust less, differed from the projected form's by a median of 21%, and had the other sign for 6. In the projected form, second variation came within 10% of self-consistent runs for 56 of the 58 of those that had both."}, "notes": ["These values belong to the calculated collinear order, which may well not be the real one, and another order would have others.", "In the calculated order, spins are opposed in all of the Cr–Cr pairs at 6.23 Å and in none at 6.50 Å. The real crystal's pattern can be another.", "Spin–orbit coupling is added to the collinear state by second variation. In r²SCAN the spin moments within atomic spheres are Cr ±2.84 μB. This calculation leaves out the U, so its moments and gap differ from the ground state's. Without spin–orbit coupling, and on a rough k-mesh, the gap is about 2.4 eV.", "The anisotropy is for 0 K, and includes the dipolar energy. We haven't tested the orbital moments against measurements.", "The remaining notes are on the crystal's structure and ground state.", "In our tests on five chlorides and bromides, the gap in r²SCAN with a U was up to 1.5 eV too narrow.", "r²SCAN+U+rVV10 can choose the wrong magnetic order, or give one to a crystal that really has none."], "caution": "Some of these results are doubtful; see the notes after them.", "structure": {"cell": {"a": 6.495, "c": 12.47}, "sites": [["Sc", "2c", "1/3", "2/3", 0.25], ["Cr", "2a", 0, 0, 0.25], ["Br", "12i", 0.0096, 0.3195, 0.1314]], "relaxed_in": "r²SCAN+U+rVV10 (U = 1 eV on Cr)", "starting_structure": "a calculated one, made by putting other elements into a structure from the Materials Project or the Crystallography Open Database and relaxing it with the learned potential PET-OMat"}, "values": {"anisotropy_constant_MJ_per_m3": -0.0037, "anisotropy_energy_meV_per_magnetic_atom": -0.0052, "easy_plane_at_right_angles_to": "c", "direction_is_clear_of_the_known_error": false, "orbital_moments_μB": {"spins along c": {"Cr": 0.015, "Br": 0.002}, "spins along [1 −1 0]": {"Cr": 0.016, "Br": 0.002}}}, "ground_state": {"method": "r²SCAN+U+rVV10", "program": "dft", "energy_above_hull_meV_per_atom": 12, "magnetic_order": "antiferromagnetic", "kind_of_order_is_decided_in_this_method": false}, "notes_on_the_results": {"notes": ["The spins come out lying in the plane at right angles to c. Along c they cost 0.0052 meV per magnetic atom more, so K = −0.0037 MJ/m³. K is less than semilocal functionals usually miss by in an insulator, so which direction is easier isn't settled.", "In meV per magnetic atom, the energy along [1 −1 0] less that along c is made of +0.0104 from spin–orbit coupling in second variation and −0.0156 from the dipolar fields between the atoms (without a sample's shape). Half the change in each element's spin–orbit energy is Sc −0.0001, Cr +0.0073, Br +0.0041. That splits what two elements cause together equally between them, and would add up to the first part if second order were exact.", "Orbital moments are means over a site's atoms, projected on orthogonalised (Löwdin) atomic orbitals, in second variation, and positive where parallel to the atom's spin.", "The dipolar part is summed over the spin density of the run without spin–orbit coupling. It leaves out each atom's field on itself, taking an atom to be all the points that lie nearest to it. With touching spheres as the atoms, it would be −0.0158 meV per magnetic atom, in place of −0.0156.", "In its projected form, r²SCAN sees the spin density only along the direction that is being tested, so a tilt of the spins away from that direction has no exchange field.", "The finest k-mesh has 256 points, with a smearing of 0.05 eV. The directions are compared by their free energies at that smearing. The PAW data and the cutoff, of 528 eV, are the defaults of the DFT code.", "The remaining notes are on the crystal's structure and ground state.", "The magnetic order is undecided, since the lowest states are too close to rank with confidence.", "The gap depends on the order: in r²SCAN+U+rVV10 and on the same k-points, another state, with a net moment of 3.0 μB per formula unit, has a gap that is 0.10 eV narrower."]}, "run_times": {"this_property": ["r²SCAN single point (16 atoms, 32 k-points, spin-polarised): 49 s on 4 vCPUs (Intel Xeon).", "NumPy and SciPy, dipolar sum over the spin density: 40 s on 4 vCPUs (Intel Xeon).", "r²SCAN single point with force-theorem magnetic anisotropy, continued from the converged state, 2 runs (16 atoms, 32 k-points, spin-polarised): 2.2 min and 5.6 min (256-point k-mesh for the non-self-consistent bands) on 4 vCPUs (Intel Xeon).", "Together these used 37 vCPU-minutes."]}}